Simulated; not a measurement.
{"formula": "Cu3ZnCr4O12", "space_group": "Im-3", "property": "relaxed structure and formation energy", "method": {"name": "r²SCAN+U (U = 3 eV on Cu and 1 eV on Cr)", "program": "dft", "known_error": "On oxides, oxysalts and halides of mono- and divalent Cu in our tests, each left out of the fit of its elements' energies, it missed measured formation enthalpies by 0.02 eV per atom on average. Its competing phases and elements may have used any of our builds. Put on one zero, their energies agreed within 0.13 meV per atom in nine of ten, but about one magnetic run in fifty ended in another state."}, "notes": ["A learned potential took the relaxation's first steps, and DFT finished it. No distortion of lower symmetry was looked for, except any that an order of spins or orbitals brings, so the crystal may be unstable against one.", "The hull is built from a list of measured and predicted phases of these elements, in the same method. Most of those were relaxed by a learned potential and then loosely by DFT, which in a few left the potential's cell as it was.", "The energies of the metals with a U, and of O₂, F₂ and Cl₂, each have a shift that is fitted to measured formation enthalpies.", "The states at the Fermi level are averaged over about 0.1 eV.", "The formation energy is relative to Cu's fitted energy, hcp Zn, Cr's fitted energy and O₂'s fitted energy.", "Our list of phases has no other structure of this formula, so none was compared.", "r²SCAN+U can choose the wrong magnetic order, or give one to a crystal that really has none."], "caution": "Some of these results are doubtful; see the notes after them.", "structure": {"cell": {"a": 7.202}, "sites": [["Cu", "6b", 0, 0.5, 0.5], ["Zn", "2a", 0, 0, 0], ["Cr", "8c", 0.25, 0.25, 0.25], ["O", "24g", 0, 0.1732, 0.3068]], "relaxed_in": "r²SCAN+U (U = 3 eV on Cu and 1 eV on Cr)", "before_relaxation": {"source": "a calculated one from the Alexandria database", "space_group": "Im-3", "cell": {"a": 7.351}, "sites": [["Cu", "6b", 0, 0.5, 0.5], ["Zn", "2a", 0, 0, 0], ["Cr", "8c", 0.25, 0.25, 0.25], ["O", "24g", 0, 0.1686, 0.3104]]}}, "values": {"formation_energy_eV_per_atom": -1.546, "energy_above_hull_meV_per_atom": 128, "band_gap_eV": 0.0, "states_at_fermi_level_per_eV_per_atom": 0.49, "unenhanced_sommerfeld_coefficient_mJ_per_K2_per_mol_of_atoms": 1.15, "density_g_per_cm3": 5.83, "volume_Å3_per_atom": 9.34, "magnetic_order": "antiferromagnetic", "kind_of_order_is_decided_in_this_method": true, "net_moment_μB_per_formula_unit": 0.0, "dimensions_of_bonding": 3, "is_polar": false, "nearest_neighbours_Å": {"Cu–O": 1.87, "Cr–O": 1.93, "Zn–O": 2.54}, "neighbours": {"Cu": "4 O at 1.87 Å [CuO₄ square, angles 84 to 96°]", "Zn": "12 O at 2.54 Å [ZnO₁₂ icosahedron]", "Cr": "6 O at 1.93 Å [CrO₆ octahedron]", "O": "1 Cu at 1.87 Å, 2 Cr at 1.93 Å and 1 Zn at 2.54 Å"}, "shortest_distances_of_other_pairs_Å": {"Cu–Cr": 3.12, "Zn–Cr": 3.12, "Cu–Cu": 3.6, "Cu–Zn": 3.6, "Cr–Cr": 3.6}, "lowest_mixture_of_other_formulas": [{"formula": "CrO2", "space_group": "P4_2/mnm", "share_of_atoms": 0.375, "formation_energy_eV_per_atom": -2.077, "structure_is_from": "the Materials Project"}, {"formula": "CuO", "space_group": "C2/c", "share_of_atoms": 0.3, "formation_energy_eV_per_atom": -0.813, "structure_is_from": "the Materials Project"}, {"formula": "ZnCr2O4", "space_group": "Fd-3m", "share_of_atoms": 0.175, "formation_energy_eV_per_atom": -2.261, "structure_is_from": "the Materials Project"}, {"formula": "ZnCrO4", "space_group": "Cmcm", "share_of_atoms": 0.15, "formation_energy_eV_per_atom": -1.701, "structure_is_from": "the Materials Project"}], "energy_above_that_mixture_meV_per_atom": 128}, "notes_on_the_results": {"notes": ["Through its 4 O, Cu shares edges with 2 Zn, and corners with 8 Cr. Through its 12 O, Zn shares faces with 8 Cr, and edges with 6 Cu. Through its 6 O, Cr shares faces with 2 Zn, and corners with 6 Cu and 6 Cr (Cr–O–Cr 138°).", "Occupations of the d shells' natural orbitals, out of 1 for each spin, with U = 1 eV on Cr and 3 eV on Cu: Cu, 1.00 × 2, 0.99, 0.98, 0.66 in both spins; Cr, majority 0.91 × 2, 0.87, 0.33 × 2 and minority 0.28 × 2, 0.15, 0.12 × 2.", "The electrons with a U may settle in several states, and this is the lowest that a search found in this cell.", "Its Fermi level lies about 0.2 eV below a gap of about 0.5 eV, with 2 holes between them for every 40 atoms.", "The crystal comes out as a metal with its U, which suits insulators: a U favours moments, and an order of charges or orbitals that would open a gap can be missed."]}, "run_times": {"relaxation_and_ground_state": ["The learned potential PET-OMat, first guess at the structure, which DFT may not use (20 atoms): 12 s on 4 vCPUs (AMD EPYC).", "r²SCAN+U single point, 13 runs: from 10 s to 51 s (both of those: 20 atoms, 4×4×4 k-mesh, spin-polarised) on 4 vCPUs, summing to 5.4 min.", "r²SCAN+U single point, 17 runs (spin-polarised, light settings): from 9 s (20 atoms, 6×6×6 k-mesh) to 74 s (40 atoms, 108 k-points) on 16 vCPUs, summing to 7.3 min.", "r²SCAN+U search for the lowest filling of the orbitals, 2 runs (spin-polarised, light settings): 85 s (40 atoms, 2×2×2 k-mesh) and 3.5 min (20 atoms, 3×3×3 k-mesh) on 4 vCPUs (Intel Xeon).", "r²SCAN+U relaxation, 4 runs (spin-polarised): from 20 s (20 atoms, 6×6×6 k-mesh, 6 steps) to 45 s (40 atoms, 5×5×5 k-mesh, 5 steps) on 16 vCPUs (Intel Xeon), summing to 2.1 min.", "r²SCAN+U single point with band energies (40 atoms, 250 k-points, bands at 65 k-points, spin-polarised): 50 s on 16 vCPUs (Intel Xeon).", "Together these used 3.4 vCPU-hours."]}}